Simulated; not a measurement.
{"formula": "Mg6In5Ge", "space_group": "P2/m", "property": "electric field gradients and quadrupole couplings", "method": {"name": "r²SCAN", "program": "dft", "known_error": "In our tests on 74 crystals, 83 quadrupole couplings of various elements lay typically 10% from the measured ones, and within 25% four times in five, though small ones can be far off."}, "notes": ["The gradients are for atoms at rest. Vzz is the tensor's principal value of largest size. A coupling is the size of eQVzz/h, for the isotope's tabulated quadrupole moment Q (Stone, IAEA, INDC(NDS)-0833, 2021). A site's number counts its element's sites in the structure's order.", "Spin–orbit coupling is left out, which can move the gradients at and beside In. In our tests it moved some heavy elements' by next to nothing, and Bi's in Bi₂Se₃ by over half."], "caution": "Some of these results are doubtful; see the notes after them.", "structure": {"cell": {"a": 5.329, "b": 6.484, "c": 7.675, "beta": 93.27}, "sites": [["Mg", "2i", 0, 0.2576, 0], ["Mg", "4o", 0.3418, 0.2548, 0.675], ["In", "1d", 0.5, 0, 0], ["In", "2m", 0.1633, 0, 0.3344], ["In", "2n", 0.1635, 0.5, 0.3349], ["Ge", "1e", 0.5, 0.5, 0]], "relaxed_in": "r²SCAN", "starting_structure": "a calculated one from the Alexandria database"}, "values": {"sites": {"Mg1": {"Vzz_1e21_V_per_m2": -0.21, "asymmetry": 0.97, "isotope": "25Mg", "quadrupole_coupling_size_MHz": 0.992, "highest_NQR_line_MHz": 0.264}, "Mg2": {"Vzz_1e21_V_per_m2": 0.16, "asymmetry": 0.53, "isotope": "25Mg", "quadrupole_coupling_size_MHz": 0.783, "highest_NQR_line_MHz": 0.224}, "In1": {"Vzz_1e21_V_per_m2": -5.74, "asymmetry": 0.95, "Vzz_axis": "at 42° to its shortest bond (to Mg)", "isotope": "115In", "quadrupole_coupling_size_MHz": 107, "highest_NQR_line_MHz": 16.5}, "In2": {"Vzz_1e21_V_per_m2": -3.15, "asymmetry": 0.15, "Vzz_axis": "at 46° to its shortest bond (to Mg)", "isotope": "115In", "quadrupole_coupling_size_MHz": 58.8, "highest_NQR_line_MHz": 9.78}, "In3": {"Vzz_1e21_V_per_m2": -5.78, "asymmetry": 0.02, "Vzz_axis": "at 46° to its shortest bond (to Mg)", "isotope": "115In", "quadrupole_coupling_size_MHz": 108, "highest_NQR_line_MHz": 18.0}, "Ge": {"Vzz_1e21_V_per_m2": -4.96, "asymmetry": 0.5, "isotope": "73Ge", "quadrupole_coupling_size_MHz": 23.5, "highest_NQR_line_MHz": 3.83}}}, "ground_state": {"method": "r²SCAN", "program": "dft", "energy_above_hull_meV_per_atom": 72, "magnetic_order": "none"}, "notes_on_the_results": {"notes": ["At In1, a coarser mesh of k-points changes the gradient by 5%.", "At In2, a coarser mesh of k-points changes the gradient by 7%.", "By Löwdin's projections, In1's p orbital along the axis of Vzz holds 1.12 electrons, and the two across it 0.83 each on average; In2's p orbital along the axis of Vzz holds 1.09 electrons, and the two across it 0.84 each on average; In3's p orbital along the axis of Vzz holds 1.15 electrons, and the two across it 0.84 each on average. These counts move charge from anions to cations, so they compare only between sites with like neighbours, and to about 0.03 electron. In our tests such counts followed large changes of a gradient, but not always those of about 10%.", "At Mg1, Mg2 and Ge, a coarser mesh of k-points may change the gradient by up to a quarter, or by 0.04 × 10²¹ V/m² where it is small.", "Where the asymmetry is near 1, Vzz's sign and axis say little."]}, "run_times": {"this_property": ["r²SCAN single point with electric field gradients, 2 runs (12 atoms): 13 s (350 k-points) and 30 s (700 k-points) on 16 vCPUs (AMD EPYC).", "r²SCAN single point (12 atoms, 320 k-points): 19 s on 16 vCPUs (AMD EPYC).", "Together these used 17 vCPU-minutes."]}}